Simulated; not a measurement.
{"formula": "BaPd6Ga12", "space_group": "R-3m", "property": "relaxed structure and formation energy", "method": {"name": "r²SCAN", "program": "dft", "known_error": "On alloys and other crystals with few anions or none in our tests, it missed measured formation enthalpies by 0.05 eV per atom and volumes by 1.5% on average. Its competing phases and elements may have used any of our builds. Put on one zero, their energies agreed within 0.13 meV per atom in nine of ten, but about one magnetic run in fifty ended in another state."}, "notes": ["A learned potential took the relaxation's first steps, and DFT finished it. No distortion of lower symmetry was looked for, except any that an order of spins or orbitals brings, so the crystal may be unstable against one.", "The hull is built from a list of measured and predicted phases of these elements, in the same method. Most of those were relaxed by a learned potential and then loosely by DFT, which in a few left the potential's cell as it was.", "In our tests the cohesive energies of 22 transition metals missed by 0.4 eV per atom on average, and a compound carries its elements' errors in proportion.", "The states at the Fermi level are averaged over about 0.1 eV.", "A label such as Ga1 counts that element's sites, in the structure's order.", "The formation energy is relative to bcc Ba, fcc Pd (ferromagnetic in r²SCAN, unlike the real metal; the moments lower that metal by about 10 meV per Pd atom) and α-Ga.", "Our list of phases has no other structure of this formula, so none was compared."], "structure": {"cell": {"a": 11.31, "c": 9.015}, "sites": [["Ba", "3a", 0, 0, 0], ["Pd", "18h", 0.1422, 0.8578, 0.5716], ["Ga", "18g", 0.3885, 0, 0.5], ["Ga", "18h", 0.0858, 0.9142, 0.3203]], "relaxed_in": "r²SCAN", "before_relaxation": {"source": "a calculated one from the Alexandria database", "space_group": "R-3m", "cell": {"a": 11.439, "c": 9.104}, "sites": [["Ba", "3a", 0, 0, 0], ["Pd", "18h", 0.1426, 0.8574, 0.5717], ["Ga", "18g", 0.3883, 0, 0.5], ["Ga", "18h", 0.0854, 0.9146, 0.3208]]}}, "values": {"formation_energy_eV_per_atom": -0.517, "energy_above_hull_meV_per_atom": 42, "cohesive_energy_eV_per_atom": 3.71, "band_gap_eV": 0.0, "states_at_fermi_level_per_eV_per_atom": 0.26, "unenhanced_sommerfeld_coefficient_mJ_per_K2_per_mol_of_atoms": 0.62, "density_g_per_cm3": 8.04, "volume_Å3_per_atom": 17.52, "magnetic_order": "none", "dimensions_of_bonding": 3, "is_polar": false, "nearest_neighbours_Å": {"Pd–Ga": 2.51, "Ba–Ga": 3.34}, "neighbours": {"Ba": "18 Ga (6 at 3.34 and 12 at 3.81 Å) and 6 Pd at 3.84 Å", "Pd": "8 Ga at 2.51 to 2.89 Å, 2 Pd at 3.07 Å and 1 Ba at 3.84 Å", "Ga1": "4 Pd (2 at 2.51 and 2 at 2.72 Å), 7 Ga (3 at 2.52 to 2.80 and 4 at 3.19 to 3.46 Å) and 2 Ba at 3.81 Å", "Ga2": "4 Pd (1 at 2.52, 2 at 2.62 and 1 at 2.89 Å), 5 Ga (2 at 2.80, 2 at 2.91 and 1 at 3.18 Å) and 1 Ba at 3.34 Å"}, "lowest_mixture_of_other_formulas": [{"formula": "BaPdGa6", "space_group": "P4/mmm", "share_of_atoms": 0.421, "formation_energy_eV_per_atom": -0.499, "structure_is_from": "OQMD"}, {"formula": "PdGa", "space_group": "P2_13", "share_of_atoms": 0.316, "formation_energy_eV_per_atom": -0.656, "structure_is_from": "the Materials Project"}, {"formula": "Pd2Ga3", "space_group": "P-3m1", "share_of_atoms": 0.263, "formation_energy_eV_per_atom": -0.538, "structure_is_by_analogy": true}], "energy_above_that_mixture_meV_per_atom": 42}, "notes_on_the_results": {"notes": ["No lower state came from starting with parallel spins."]}, "run_times": {"relaxation_and_ground_state": ["The learned potential PET-MAD, first guess at the structure, which DFT may not use (19 atoms): 15 s on 4 vCPUs (Intel Xeon).", "r²SCAN single point, 2 runs (19 atoms): 21 s (100 k-points, light settings) and 26 s (28 k-points, spin-polarised) on 4 vCPUs (Intel Xeon).", "r²SCAN single point, 3 runs (19 atoms): from 9 s (100 k-points, spin-polarised, light settings) to 20 s (7×7×7 k-mesh) on 16 vCPUs, summing to 42 s.", "r²SCAN relaxation (19 atoms, 175 k-points, 6 steps): 39 s on 16 vCPUs (Intel Xeon).", "r²SCAN single point with band energies (19 atoms, 175 k-points, bands at 103 k-points): 42 s on 16 vCPUs (Intel Xeon).", "Together these used 37 vCPU-minutes."]}}